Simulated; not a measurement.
{"subject": "Diffusion of Na along the Σ9 (114)[1-10] symmetric tilt boundary of Mo (bcc)", "series": ["Solutes and the host's own atoms diffusing along the Σ9 (114)[1-10] symmetric tilt boundary of Mo (bcc), in which the moving element changes", "Diffusion of Na along grain boundaries of Mo (bcc), in which the boundary changes", "Diffusion of Na along the Σ9 (114)[1-10] symmetric tilt boundary of metals, in which the host changes"], "method": "Plane-wave PAW r²SCAN, at a cutoff of 450 eV, with no spin–orbit coupling, zero-point energy, tunnelling or entropy. The periodic cell has 144 sites and one defect, 8.9 Å from its images. Its size is fixed, as are the atoms at its second boundary, 13.6 Å away. The perfect crystal's cell has 128 sites, and meshes that are about as dense. A learned potential proposed the defect's forms and the hops between them, some of several atoms at once, within about 4.5 Å of the boundary. An optimiser of ours then relaxed on r²SCAN's forces the forms that might be lowest, and the forms and saddles of the lowest routes, aiming at 0.03 eV/Å, on 5 k-points and with a Gaussian smearing of 0.25 eV. Those runs had no spin. It passed by those of the host's hops that the potential, corrected by the case's DFT results, put about 0.3 eV or more under their route's top. For some lesser hop it found only a path that stays under the route's top, and no saddle. Hops in which atoms pass from site to site in a ring round the cell were left out. Each relaxed hop was traced from end to end, in steps that move no atom by more than about 1 Å, so a short one may have no points but its ends and its top. No frequencies were calculated. Each energy is a single point on 24 k-points, with a search for lower electronic states, extrapolated from a smearing of 0.15 eV. There the program solves a few k-points and interpolates to the rest, and the search's trials take a coarser mesh. The other methods are such single points on r²SCAN's deciding structures, on 24 k-points, scaled to their own volume of Mo: PBEsol (300 eV, lengths × 0.9932) and RPBE (300 eV, lengths × 1.008). Lengths, charges and moments are r²SCAN's. A route is a chain of hops that carries Na on without end, at least partly along the named direction, and its migration barrier is its highest point over that defect's lowest form. A guest and its vacancy or extra atom travel together, within about half the cell's width, so routes on which they part are left out. Each activation energy counts from the lowest state in its own cell, so where the boundary binds the mover it can have a higher one than the crystal and still carry more. An activation energy adds the cost of forming that defect from the lowest state of Na in the same cell, with the host's atoms taken from or given to the perfect crystal.", "known_errors": "In random cases without a gap, a second search, twice as hard and on another potential, changed the easiest direction's value by 0.03 eV on average (2% of the mean value), and by over 0.1 eV in 4 of 32, and the other direction's by 0.02 eV on average (1% of the mean value), and by over 0.1 eV in 3 of 32. In tests, mostly of metals' grain boundaries, a new search in a cell of about twice the area changed the easiest direction's value by 0.15 eV on average (8% of the mean value), and by over 0.1 eV in 7 of 12, and the other direction's by 0.13 eV on average (6% of the mean value), and by over 0.1 eV in 3 of 11. One ordered boundary or interface at 0 K isn't a real one, which is more disordered and has many routes.", "lab_check": "This sort missed its lab check, of activation energies in metals. Differences between guests in one metal were off by 0.41 eV, or 148% of their measured size. Differences between metals' self-diffusion were off by 0.50 eV, or 54% of their measured size. Most guests' measurements are of the triple product, which includes segregation, and were compared with the route's top over the guest in the perfect crystal. The median of three of our higher-energy boundaries stood for a polycrystal. Each was taken in its easiest direction, though a real polycrystal needs the harder ones too.", "clean_boundary": {"method": "r²SCAN", "crystal": "bcc", "sigma": 9, "disorientation_deg": 38.94, "energy_J_m2": 2.092, "excess_volume_A": 0.28, "work_of_separation_J_m2": 4.62, "roomiest_hole_radius_A": 2.16, "roomiest_hole_radius_in_the_bulk_A": 1.76, "repeat_in_coincidence_cells": 1, "found_by": "A search of 4,079 trials on interatomic potentials, ranked by the learned PET-MAD, varied the grains' slide, the boundary's number of atoms and its repeat, at the crystal's composition. r²SCAN relaxed the lowest candidates, and this is the lowest of those that ended soundly, or the simplest that ties with it."}, "doubts": ["Some of these results are doubtful; see the notes after them."], "in_the_perfect_crystal": [{"defect": "Na on a site", "searched": {"PET-MAD": {"starts": 5, "forms": 1}, "r²SCAN": {"forms": 1}}, "forms": [{"form": "A", "Na": {"neighbours_A": {"Mo": [2.78, 2.78, 2.78, 2.78, 2.78, 2.78, 2.78, 2.78, 3.14, 3.14, 3.14, 3.14, 3.14, 3.14]}, "next_atom_beyond_those_A": 4.46, "Voronoi_volume_A3": 16.3, "from_the_nearest_Mo_site_A": 0.0, "Bader_charge_e": 0.71}, "over_the_lowest_form_eV": {"r²SCAN": 0.0}}], "lowest_form_over_the_lowest_state_of_Na_here_eV": {"r²SCAN": 0.0, "PBEsol": 0.0, "RPBE": 0.0}}, {"defect": "Na in place of Mo, with one Mo vacancy", "searched": {"PET-MAD": {"starts": 25, "forms": 6, "paths": 14}, "r²SCAN": {"forms": 4, "paths": 2}}, "forms": [{"form": "A", "Na": {"neighbours_A": {"Mo": [2.74, 2.74, 2.74, 2.87, 2.88, 2.88, 3.0, 3.0, 3.0, 3.05, 3.32, 3.32, 3.32]}, "next_atom_beyond_those_A": 4.15, "Voronoi_volume_A3": 18.8, "from_the_nearest_Mo_site_A": 0.33, "Bader_charge_e": 0.71}, "emptiest_Mo_site_before_it_was_emptied": {"neighbours_A": {"Mo": [2.73, 2.73, 2.73, 2.73, 2.73, 2.73, 2.73, 2.73, 3.15, 3.15, 3.15, 3.15, 3.15, 3.15]}, "next_atom_beyond_those_A": 4.46, "Voronoi_volume_A3": 15.6}, "nearest_atom_to_that_site_now_A": 2.4, "Na_to_that_A": 2.4, "over_the_lowest_form_eV": {"r²SCAN": 0.0}}, {"form": "B", "Na": {"neighbours_A": {"Mo": [2.78, 2.78, 2.78, 2.78, 2.78, 2.79, 2.79, 2.79, 3.13, 3.13, 3.13, 3.13, 3.14, 3.14]}, "next_atom_beyond_those_A": 4.45, "Voronoi_volume_A3": 16.3, "from_the_nearest_Mo_site_A": 0.01, "Bader_charge_e": 0.71}, "emptiest_Mo_site_before_it_was_emptied": {"neighbours_A": {"Mo": [2.73, 2.73, 2.73, 2.73, 2.73, 2.73, 2.73, 2.73, 3.15, 3.15, 3.15, 3.15, 3.15, 3.15]}, "next_atom_beyond_those_A": 4.46, "Voronoi_volume_A3": 15.6}, "nearest_atom_to_that_site_now_A": 2.67, "Na_to_that_A": 4.44, "over_the_lowest_form_eV": {"r²SCAN": 0.38}}], "lowest_form_over_the_lowest_state_of_Na_here_eV": {"r²SCAN": 2.74, "PBEsol": 2.69, "RPBE": 2.45}, "main_hops": [{"hop": 1, "between_forms": ["A", "A"], "atoms_that_move_A": [["Na", 2.07]], "Na_at_the_top": {"neighbours_A": {"Mo": [2.73, 2.73, 2.73, 2.73, 2.73, 2.73]}, "next_atom_beyond_those_A": 3.39, "Voronoi_volume_A3": 20.2, "Bader_charge_e": 0.72}, "top_over_its_two_ends_eV": {"r²SCAN": [0.3, 0.3]}, "top_over_the_lowest_form_eV": {"r²SCAN": 0.3}}, {"hop": 2, "between_forms": ["A", "B"], "atoms_that_move_A": [["Mo", 2.65]], "Mo_at_the_top": {"neighbours_A": {"Mo": [2.65, 2.66, 2.66, 2.71, 2.71, 2.73]}, "next_atom_beyond_those_A": 3.08, "Voronoi_volume_A3": 19.2, "Bader_charge_e": 0.05}, "top_over_its_two_ends_eV": {"r²SCAN": [1.41, 1.02]}, "top_over_the_lowest_form_eV": {"r²SCAN": 1.41}}], "lowest_route_in_any_direction": {"hops_in_a_repeat": 7, "repeat_A": 2.74, "highest_hop": 2, "migration_barrier_eV": {"r²SCAN": 1.41, "PBEsol": 1.32, "RPBE": 1.27}}}, {"defect": "Na as an interstitial, or on a site beside an interstitial Mo atom", "not_calculated": "The learned potential put this defect's forms, and any routes that it found, over 1 eV above another's."}], "at_the_boundary": [{"defect": "Na on a site", "searched": {"PET-MAD": {"starts": 28, "forms": 12}, "r²SCAN": {"forms": 1}}, "forms": [{"form": "A", "Na": {"height_A": 0.09, "neighbours_A": {"Mo": [2.79, 2.98, 3.04, 3.09, 3.09, 3.1, 3.1, 3.1, 3.1, 3.15, 3.2, 3.33, 3.33, 3.38, 3.38, 3.61, 3.63]}, "next_atom_beyond_those_A": 4.45, "Voronoi_volume_A3": 20.3, "from_the_nearest_Mo_site_A": 0.22, "Bader_charge_e": 0.75}, "over_the_lowest_form_eV": {"r²SCAN": 0.0}}], "lowest_form_over_the_lowest_state_of_Na_here_eV": {"r²SCAN": 0.0, "PBEsol": 0.0, "RPBE": 0.0}}, {"defect": "Na in place of Mo, with one Mo vacancy", "searched": {"PET-MAD": {"starts": 284, "forms": 265, "paths": 421}, "r²SCAN": {"forms": 20, "paths": 9, "further_tops_looked_at": 16}}, "forms": [{"form": "A", "Na": {"height_A": 0.1, "neighbours_A": {"Mo": [3.03, 3.08, 3.1, 3.1, 3.14, 3.14, 3.18, 3.19, 3.19, 3.22, 3.22, 3.22, 3.22, 3.26, 3.68, 3.7]}, "next_atom_beyond_those_A": 4.19, "Voronoi_volume_A3": 21.9, "from_the_nearest_Mo_site_A": 0.31, "Bader_charge_e": 0.75}, "emptiest_Mo_site_before_it_was_emptied": {"height_A": 0.08, "neighbours_A": {"Mo": [2.55, 2.6, 2.64, 2.67, 2.67, 2.67, 2.67, 2.96, 2.97, 3.07, 3.07]}, "next_atom_beyond_those_A": 4.21, "Voronoi_volume_A3": 15.1}, "nearest_atom_to_that_site_now_A": 2.18, "Na_to_that_A": 2.4, "over_the_lowest_form_eV": {"r²SCAN": 0.0}}, {"form": "B", "Na": {"height_A": 1.6, "neighbours_A": {"Mo": [2.65, 2.84, 2.93, 3.01, 3.03, 3.07, 3.08, 3.09, 3.11, 3.4]}, "next_atom_beyond_those_A": 3.47, "Voronoi_volume_A3": 20.1, "from_the_nearest_Mo_site_A": 0.66, "Bader_charge_e": 0.73}, "emptiest_Mo_site_before_it_was_emptied": {"height_A": 1.47, "neighbours_A": {"Mo": [2.63, 2.64, 2.67, 2.67, 2.68, 2.68, 2.73, 2.85, 3.07, 3.17, 3.17, 3.29, 3.29]}, "next_atom_beyond_those_A": 4.32, "Voronoi_volume_A3": 15.7}, "nearest_atom_to_that_site_now_A": 1.72, "Na_to_that_A": 3.45, "host_atoms_well_off_their_sites": 1, "over_the_lowest_form_eV": {"r²SCAN": 1.3}}, {"form": "C", "Na": {"height_A": 1.38, "neighbours_A": {"Mo": [2.63, 2.84, 2.92, 3.0, 3.0, 3.04, 3.07, 3.11, 3.14, 3.4]}, "next_atom_beyond_those_A": 3.44, "Voronoi_volume_A3": 20.1, "from_the_nearest_Mo_site_A": 0.8, "Bader_charge_e": 0.73}, "emptiest_Mo_site_before_it_was_emptied": {"height_A": 1.26, "neighbours_A": {"Mo": [2.64, 2.64, 2.67, 2.67, 2.67, 2.67, 2.73, 3.07, 3.14, 3.19, 3.19, 3.38, 3.38]}, "next_atom_beyond_those_A": 4.15, "Voronoi_volume_A3": 16.3}, "nearest_atom_to_that_site_now_A": 1.57, "Na_to_that_A": 3.56, "host_atoms_well_off_their_sites": 2, "over_the_lowest_form_eV": {"r²SCAN": 1.36}}, {"form": "D", "Na": {"height_A": 1.01, "neighbours_A": {"Mo": [2.55, 2.67, 2.77, 2.82, 2.88, 2.97, 3.0, 3.03, 3.14, 3.24]}, "next_atom_beyond_those_A": 3.37, "Voronoi_volume_A3": 18.7, "from_the_nearest_Mo_site_A": 0.4, "Bader_charge_e": 0.7}, "emptiest_Mo_site_before_it_was_emptied": {"height_A": 0.08, "neighbours_A": {"Mo": [2.55, 2.6, 2.64, 2.67, 2.67, 2.67, 2.67, 2.96, 2.97, 3.07, 3.07]}, "next_atom_beyond_those_A": 4.21, "Voronoi_volume_A3": 15.1}, "nearest_atom_to_that_site_now_A": 2.29, "Na_to_that_A": 2.29, "over_the_lowest_form_eV": {"r²SCAN": 1.64}}, {"form": "E", "Na": {"height_A": 3.23, "neighbours_A": {"Mo": [2.68, 2.75, 2.81, 2.88, 2.94, 3.0, 3.02, 3.04, 3.13, 3.24, 3.33, 3.36]}, "next_atom_beyond_those_A": 3.44, "Voronoi_volume_A3": 19.0, "from_the_nearest_Mo_site_A": 0.42, "Bader_charge_e": 0.72}, "emptiest_Mo_site_before_it_was_emptied": {"height_A": 2.09, "neighbours_A": {"Mo": [2.6, 2.64, 2.72, 2.73, 2.73, 2.8, 2.89, 2.89, 3.12, 3.12, 3.16, 3.17, 3.17]}, "next_atom_beyond_those_A": 4.03, "Voronoi_volume_A3": 16.2}, "nearest_atom_to_that_site_now_A": 1.68, "Na_to_that_A": 2.35, "host_atoms_well_off_their_sites": 1, "over_the_lowest_form_eV": {"r²SCAN": 2.16}}, {"form": "F", "Na": {"height_A": 0.57, "neighbours_A": {"Mo": [2.61, 2.61, 2.76]}, "next_atom_beyond_those_A": 3.05, "Voronoi_volume_A3": 20.5, "from_the_nearest_Mo_site_A": 0.73, "Bader_charge_e": 0.72}, "emptiest_Mo_site_before_it_was_emptied": {"height_A": 1.47, "neighbours_A": {"Mo": [2.63, 2.64, 2.67, 2.67, 2.68, 2.68, 2.73, 2.85, 3.07, 3.17, 3.17, 3.29, 3.29]}, "next_atom_beyond_those_A": 4.32, "Voronoi_volume_A3": 15.7}, "nearest_atom_to_that_site_now_A": 2.06, "Na_to_that_A": 2.06, "over_the_lowest_form_eV": {"r²SCAN": 2.17}}, {"form": "G", "Na": {"height_A": 1.41, "neighbours_A": {"Mo": [2.36, 2.54, 2.66, 2.72, 2.82, 2.87, 2.9, 2.92, 3.04]}, "next_atom_beyond_those_A": 3.15, "Voronoi_volume_A3": 16.1, "from_the_nearest_Mo_site_A": 1.14, "Bader_charge_e": 0.69}, "emptiest_Mo_site_before_it_was_emptied": {"height_A": 1.94, "neighbours_A": {"Mo": [2.55, 2.64, 2.66, 2.7, 2.7, 2.79, 3.1, 3.1, 3.13, 3.19, 3.19, 3.21, 3.21]}, "next_atom_beyond_those_A": 4.03, "Voronoi_volume_A3": 16.7}, "nearest_atom_to_that_site_now_A": 1.48, "Na_to_that_A": 2.3, "host_atoms_well_off_their_sites": 2, "over_the_lowest_form_eV": {"r²SCAN": 2.31}}, {"form": "H", "Na": {"height_A": 2.16, "neighbours_A": {"Mo": [2.67, 2.77, 2.78, 2.87, 2.89, 2.93, 3.05, 3.13, 3.13]}, "next_atom_beyond_those_A": 3.4, "Voronoi_volume_A3": 20.6, "from_the_nearest_Mo_site_A": 0.44, "Bader_charge_e": 0.72}, "emptiest_Mo_site_before_it_was_emptied": {"height_A": 3.56, "neighbours_A": {"Mo": [2.63, 2.69, 2.73, 2.73, 2.73, 2.73, 2.75, 2.77, 3.14, 3.14, 3.15, 3.16, 3.16, 3.41]}, "next_atom_beyond_those_A": 4.27, "Voronoi_volume_A3": 15.7}, "nearest_atom_to_that_site_now_A": 2.35, "Na_to_that_A": 2.35, "over_the_lowest_form_eV": {"r²SCAN": 2.52}}], "lowest_form_over_the_lowest_state_of_Na_here_eV": {"r²SCAN": 1.24, "PBEsol": 1.24, "RPBE": 1.15}, "main_hops": [{"hop": 1, "between_forms": ["H", "E"], "atoms_that_move_A": [["Na", 1.96], ["Mo", 0.94]], "Na_at_the_top": {"height_A": 2.16, "neighbours_A": {"Mo": [2.67, 2.77, 2.78, 2.87, 2.89, 2.93, 3.05, 3.13, 3.13]}, "next_atom_beyond_those_A": 3.4, "Voronoi_volume_A3": 20.6, "Bader_charge_e": 0.72}, "top": "Its higher end, as no barrier was found between the two.", "top_over_its_two_ends_eV": {"r²SCAN": [0.0, 0.35]}, "top_over_the_lowest_form_eV": {"r²SCAN": 2.52}}, {"hop": 2, "between_forms": ["H", "B"], "atoms_that_move_A": [["Mo", 2.5], ["Mo", 1.13], ["Na", 0.84]], "Na_at_the_top": {"height_A": 1.86, "neighbours_A": {"Mo": [2.65, 2.72, 2.88, 2.99, 3.04, 3.05, 3.05, 3.12, 3.19, 3.24, 3.33]}, "next_atom_beyond_those_A": 3.4, "Voronoi_volume_A3": 20.3, "Bader_charge_e": 0.72}, "top_over_its_two_ends_eV": {"r²SCAN": [0.09, 1.31]}, "top_over_the_lowest_form_eV": {"r²SCAN": 2.6}}, {"hop": 3, "between_forms": ["G", "C"], "atoms_that_move_A": [["Na", 2.58], ["Mo", 2.29]], "Na_at_the_top": {"height_A": 1.45, "neighbours_A": {"Mo": [2.38, 2.51, 2.64, 2.92, 2.95, 2.97, 3.06, 3.08, 3.1, 3.13]}, "next_atom_beyond_those_A": 3.6, "Voronoi_volume_A3": 17.8, "Bader_charge_e": 0.7}, "top_over_its_two_ends_eV": {"r²SCAN": [0.42, 1.37]}, "top_over_the_lowest_form_eV": {"r²SCAN": 2.73}}, {"hop": 4, "between_forms": ["D", "F"], "atoms_that_move_A": [["Mo", 2.81]], "Mo_at_the_top": {"height_A": 0.92, "neighbours_A": {"Mo": [2.39, 2.52, 2.72, 2.89, 2.96], "Na": [2.46]}, "next_atom_beyond_those_A": 3.08, "Voronoi_volume_A3": 17.7, "Bader_charge_e": -0.15}, "top_over_its_two_ends_eV": {"r²SCAN": [1.49, 0.97]}, "top_over_the_lowest_form_eV": {"r²SCAN": 3.13}}], "lowest_route_along_[1-10]": {"hops_in_a_repeat": 10, "repeat_A": {"[1-10]": 4.46, "[22-1]": 0.0}, "highest_hop": 2, "migration_barrier_eV": {"r²SCAN": 2.6, "PBEsol": 2.53, "RPBE": 2.37}}, "lowest_route_along_[22-1]": {"hops_in_a_repeat": 13, "repeat_A": {"[1-10]": 2.23, "[22-1]": 4.73}, "highest_hop": 4, "migration_barrier_eV": {"r²SCAN": 3.13, "PBEsol": 3.0, "RPBE": 3.06}}}, {"defect": "Na as an interstitial, or on a site beside an interstitial Mo atom", "searched": {"PET-MAD": {"starts": 190, "forms": 102, "paths": 768}, "r²SCAN": {"forms": 13, "paths": 7, "further_tops_looked_at": 13}}, "forms": [{"form": "A", "Na": {"height_A": 0.09, "neighbours_A": {"Mo": [2.86, 3.07, 3.12, 3.12, 3.13, 3.14, 3.15, 3.15, 3.15, 3.22, 3.25, 3.27, 3.27, 3.38, 3.38, 3.39, 3.4, 3.72, 3.73]}, "next_atom_beyond_those_A": 4.72, "Voronoi_volume_A3": 20.7, "from_the_nearest_Mo_site_A": 0.22, "Bader_charge_e": 0.76}, "Mo_atom_farthest_off_a_site": {"height_A": 0.06, "neighbours_A": {"Mo": [2.37, 2.55, 2.56, 2.58, 2.73, 2.77, 2.79]}, "next_atom_beyond_those_A": 3.25, "Voronoi_volume_A3": 16.0, "from_the_nearest_Mo_site_A": 1.22}, "Na_to_that_A": 3.27, "host_atoms_well_off_their_sites": 2, "over_the_lowest_form_eV": {"r²SCAN": 0.0}}, {"form": "B", "Na": {"height_A": 0.1, "neighbours_A": {"Mo": [2.85, 3.09, 3.09, 3.12, 3.13, 3.14, 3.14, 3.15, 3.15, 3.23, 3.24, 3.27, 3.27, 3.38, 3.38, 3.41, 3.41, 3.71, 3.74]}, "next_atom_beyond_those_A": 4.74, "Voronoi_volume_A3": 20.7, "from_the_nearest_Mo_site_A": 0.2, "Bader_charge_e": 0.76}, "Mo_atom_farthest_off_a_site": {"height_A": 0.13, "neighbours_A": {"Mo": [2.37, 2.54, 2.56, 2.59, 2.75, 2.76, 2.79]}, "next_atom_beyond_those_A": 3.27, "Voronoi_volume_A3": 16.0, "from_the_nearest_Mo_site_A": 1.21}, "Na_to_that_A": 3.27, "host_atoms_well_off_their_sites": 2, "over_the_lowest_form_eV": {"r²SCAN": 0.02}}, {"form": "C", "Na": {"height_A": 0.1, "neighbours_A": {"Mo": [2.84, 3.08, 3.1, 3.11, 3.12, 3.13, 3.14, 3.15, 3.15, 3.23, 3.25, 3.27, 3.28, 3.37, 3.39, 3.39, 3.42, 3.71, 3.73]}, "next_atom_beyond_those_A": 4.73, "Voronoi_volume_A3": 20.6, "from_the_nearest_Mo_site_A": 0.21, "Bader_charge_e": 0.76}, "Mo_atom_farthest_off_a_site": {"height_A": 0.03, "neighbours_A": {"Mo": [2.37, 2.54, 2.55, 2.6, 2.73, 2.77, 2.79]}, "next_atom_beyond_those_A": 3.25, "Voronoi_volume_A3": 16.0, "from_the_nearest_Mo_site_A": 1.22}, "Na_to_that_A": 3.28, "host_atoms_well_off_their_sites": 2, "over_the_lowest_form_eV": {"r²SCAN": 0.03}}, {"form": "D", "Na": {"height_A": 1.23, "neighbours_A": {"Mo": [2.25, 2.52, 2.6, 2.61, 2.66, 2.67]}, "next_atom_beyond_those_A": 3.0, "Voronoi_volume_A3": 15.4, "from_the_nearest_Mo_site_A": 0.94, "Bader_charge_e": 0.67}, "Mo_atom_farthest_off_a_site": {"height_A": 1.01, "neighbours_A": {"Na": [2.25], "Mo": [2.41, 2.55, 2.55, 2.72, 2.76, 2.8]}, "next_atom_beyond_those_A": 3.05, "Voronoi_volume_A3": 15.0, "from_the_nearest_Mo_site_A": 1.31}, "Na_to_that_A": 2.25, "host_atoms_well_off_their_sites": 1, "over_the_lowest_form_eV": {"r²SCAN": 1.55}}, {"form": "E", "Na": {"height_A": 0.56, "neighbours_A": {"Mo": [2.36, 2.55, 2.58, 2.78, 2.78, 2.86, 2.99, 2.99, 3.0, 3.13, 3.14]}, "next_atom_beyond_those_A": 3.59, "Voronoi_volume_A3": 16.1, "from_the_nearest_Mo_site_A": 1.43, "Bader_charge_e": 0.68}, "host_atoms_well_off_their_sites": 1, "over_the_lowest_form_eV": {"r²SCAN": 1.62}}, {"form": "F", "Na": {"height_A": 1.22, "neighbours_A": {"Mo": [2.51, 2.66, 2.76, 2.82, 2.82, 2.83, 2.83, 3.1, 3.1, 3.18, 3.29]}, "next_atom_beyond_those_A": 3.63, "Voronoi_volume_A3": 17.3, "from_the_nearest_Mo_site_A": 0.67, "Bader_charge_e": 0.7}, "Mo_atom_farthest_off_a_site": {"height_A": 0.92, "neighbours_A": {"Mo": [2.32, 2.48, 2.61, 2.61, 2.63, 2.71, 2.89]}, "next_atom_beyond_those_A": 3.06, "Voronoi_volume_A3": 15.5, "from_the_nearest_Mo_site_A": 1.23}, "Na_to_that_A": 3.98, "host_atoms_well_off_their_sites": 2, "over_the_lowest_form_eV": {"r²SCAN": 2.03}}, {"form": "G", "Na": {"height_A": 1.57, "neighbours_A": {"Mo": [2.62, 2.65, 2.73, 2.73, 2.77, 2.77, 2.79, 2.87, 2.91, 3.01, 3.1, 3.1, 3.41, 3.41]}, "next_atom_beyond_those_A": 4.29, "Voronoi_volume_A3": 15.7, "from_the_nearest_Mo_site_A": 0.19, "Bader_charge_e": 0.7}, "Mo_atom_farthest_off_a_site": {"height_A": 1.13, "neighbours_A": {"Mo": [2.47, 2.48, 2.49, 2.66, 2.66, 2.69, 2.69, 3.08], "Na": [2.91]}, "next_atom_beyond_those_A": 3.25, "Voronoi_volume_A3": 14.9, "from_the_nearest_Mo_site_A": 1.37}, "Na_to_that_A": 2.91, "host_atoms_well_off_their_sites": 2, "over_the_lowest_form_eV": {"r²SCAN": 2.15}}], "lowest_form_over_the_lowest_state_of_Na_here_eV": {"r²SCAN": 1.42, "PBEsol": 1.32, "RPBE": 1.24}, "main_hops": [{"hop": 1, "between_forms": ["A", "one that isn't listed"], "atoms_that_move_A": [["Mo", 3.47], ["Mo", 1.24], ["Na", 1.14]], "Na_at_the_top": {"height_A": 0.83, "neighbours_A": {"Mo": [2.25, 2.41, 2.64, 2.77, 2.8, 2.86, 2.86, 3.01, 3.01]}, "next_atom_beyond_those_A": 3.35, "Voronoi_volume_A3": 15.9, "Bader_charge_e": 0.69}, "top_over_the_lowest_form_eV": {"r²SCAN": 1.58}}, {"hop": 2, "between_forms": ["E", "A"], "atoms_that_move_A": [["Mo", 3.09], ["Na", 2.43], ["Mo", 1.47], ["Mo", 1.06]], "Na_at_the_top": {"height_A": 0.23, "neighbours_A": {"Mo": [2.4, 2.55, 2.57, 2.64, 2.67, 2.72, 2.84, 3.0]}, "next_atom_beyond_those_A": 3.2, "Voronoi_volume_A3": 16.0, "Bader_charge_e": 0.67}, "top": "A saddle that converged only to 0.21 eV/Å.", "top_over_its_two_ends_eV": {"r²SCAN": [0.02, 1.64]}, "top_over_the_lowest_form_eV": {"r²SCAN": 1.64}}, {"hop": 3, "between_forms": ["G", "D"], "atoms_that_move_A": [["Mo", 2.38], ["Na", 2.33], ["Mo", 1.74], ["Mo", 1.26]], "Na_at_the_top": {"height_A": 1.65, "neighbours_A": {"Mo": [2.45, 2.51, 2.73, 2.73, 2.77, 2.78, 2.78, 2.96, 2.97, 3.0, 3.01, 3.02]}, "next_atom_beyond_those_A": 3.69, "Voronoi_volume_A3": 15.2, "Bader_charge_e": 0.69}, "top_over_its_two_ends_eV": {"r²SCAN": [0.2, 0.8]}, "top_over_the_lowest_form_eV": {"r²SCAN": 2.35}}, {"hop": 4, "between_forms": ["F", "G"], "atoms_that_move_A": [["Mo", 1.51], ["Mo", 1.42], ["Mo", 0.96], ["Na", 0.85]], "Na_at_the_top": {"height_A": 1.5, "neighbours_A": {"Mo": [2.71, 2.71, 2.74, 2.75, 2.75, 2.75, 2.75, 2.8, 3.05, 3.15, 3.18, 3.18, 3.31, 3.32]}, "next_atom_beyond_those_A": 4.38, "Voronoi_volume_A3": 16.1, "Bader_charge_e": 0.7}, "top_over_its_two_ends_eV": {"r²SCAN": [0.7, 0.59]}, "top_over_the_lowest_form_eV": {"r²SCAN": 2.73}}], "lowest_route_along_[1-10]": {"hops_in_a_repeat": 4, "repeat_A": {"[1-10]": 4.46, "[22-1]": 0.0}, "highest_hop": 2, "migration_barrier_eV": {"r²SCAN": 1.64, "PBEsol": 1.68, "RPBE": 1.78}}, "lowest_route_along_[22-1]": {"hops_in_a_repeat": 4, "repeat_A": {"[1-10]": 2.23, "[22-1]": 4.73}, "highest_hop": 4, "migration_barrier_eV": {"r²SCAN": 2.73, "PBEsol": 2.69, "RPBE": 2.75}}}], "result": {"in the perfect crystal": {"carried_in_r²SCAN_by": "Na in place of Mo, with one Mo vacancy", "activation_energy_eV": {"r²SCAN": 4.15, "PBEsol": 4.02, "RPBE": 3.72}}, "along [1-10]": {"carried_in_r²SCAN_by": "Na as an interstitial, or on a site beside an interstitial Mo atom", "activation_energy_eV": {"r²SCAN": 3.06, "PBEsol": 3.0, "RPBE": 3.02}}, "along [22-1]": {"carried_in_r²SCAN_by": "Na as an interstitial, or on a site beside an interstitial Mo atom", "activation_energy_eV": {"r²SCAN": 4.15, "PBEsol": 4.01, "RPBE": 3.98}}, "segregation_energy_eV_negative_if_bound": {"r²SCAN": -1.75, "PBEsol": -1.6, "RPBE": -1.66}, "easiest_top_over_the_lowest_state_in_the_perfect_crystal_eV": {"r²SCAN": 1.31, "PBEsol": 1.4, "RPBE": 1.36}, "easiest_direction_less_the_perfect_crystal_eV": {"r²SCAN": -1.09, "PBEsol": -1.01, "RPBE": -0.7}, "agreement": "The methods agree on the sign. In r²SCAN, PBEsol and RPBE the activation energy is lower along the boundary. They span 0.39 eV, or 36% of the largest.", "with_the_segregation_energy_counted": {"about": "That difference plus the segregation energy is the change in the activation energy of the flux of Na, while it's dilute and in equilibrium with the perfect crystal. A strongly bound one soon fills its sites, and then gains less.", "easiest_direction_less_the_perfect_crystal_eV": {"r²SCAN": -2.84, "PBEsol": -2.61, "RPBE": -2.36}, "agreement": "The methods agree on the sign. In r²SCAN, PBEsol and RPBE that flux has a lower activation energy along the boundary. They span 0.48 eV, or 17% of the largest."}, "log10_rates": {"about": "The common logarithm of (kT/h) exp(−E/kT), per second, with that activation energy as E. The prefactor is assumed, and entropies and correlation are left out, so it may be off by a few powers of ten.", "at_100_C": {"easiest direction": {"r²SCAN": -28.4, "PBEsol": -27.6, "RPBE": -27.9, "spread": 0.8}, "perfect crystal": {"r²SCAN": -43.2, "PBEsol": -41.4, "RPBE": -37.4, "spread": 5.8}}, "at_400_C": {"easiest direction": {"r²SCAN": -9.8, "PBEsol": -9.3, "RPBE": -9.5, "spread": 0.5}, "perfect crystal": {"r²SCAN": -17.9, "PBEsol": -17.0, "RPBE": -14.7, "spread": 3.2}}}}, "structures": {"of": "Na as an interstitial, or on a site beside an interstitial Mo atom, at the boundary, relaxed in r²SCAN", "cell_A": [[8.9117, 0.0, 0.0], [0.0, 9.4523, 0.0], [0.0, 0.0, 27.2938]], "boundary_at_z_A": 13.65, "symbols": "Mo Mo Mo Mo Mo Mo Mo Mo Mo Mo Mo Mo Mo Mo Mo Mo Mo Mo Mo Mo Mo Mo Mo Mo Mo Mo Mo Mo Mo Mo Mo Mo Mo Mo Mo Mo Mo Mo Mo Mo Mo Mo Mo Mo Mo Mo Mo Mo Mo Mo Mo Mo Mo Mo Mo Mo Mo Mo Mo Mo Mo Mo Mo Mo Mo Mo Mo Mo Mo Mo Mo Mo Mo Mo Mo Mo Mo Mo Mo Mo Mo Mo Mo Mo Mo Mo Mo Mo Mo Mo Mo Mo Mo Mo Mo Mo Mo Mo Mo Mo Mo Mo Mo Mo Mo Mo Mo Mo Mo Mo Mo Mo Mo Mo Mo Mo Mo Mo Mo Mo Mo Mo Mo Mo Mo Mo Mo Mo Mo Mo Mo Mo Mo Mo Mo Mo Mo Mo Mo Mo Mo Mo Mo Mo Na", "lowest_form_A": [[1.11, 3.7, 0.08], [1.11, 1.07, 0.3], [-1.11, 3.19, 1.47], [3.34, 0.53, 25.36], [-1.11, 3.08, 26.03], [5.57, 3.7, 0.08], [5.57, 1.07, 0.3], [3.34, 3.19, 1.47], [7.8, 0.53, 25.36], [3.34, 3.08, 26.03], [3.34, 8.43, 0.08], [3.34, 5.8, 0.3], [1.11, 7.92, 1.47], [5.57, 5.26, 25.36], [1.11, 7.8, 26.03], [7.8, 8.43, 0.08], [7.8, 5.8, 0.3], [5.57, 7.92, 1.47], [10.03, 5.26, 25.36], [5.57, 7.8, 26.03], [3.34, 0.62, 2.07], [1.12, 2.65, 2.84], [1.12, 0.05, 3.53], [3.34, 2.12, 4.32], [1.12, 4.24, 5.01], [1.12, 1.61, 5.77], [-1.11, 3.72, 6.49], [3.35, 1.07, 7.27], [1.12, 3.18, 7.95], [1.12, 0.55, 8.71], [-1.12, 2.65, 9.43], [3.36, -0.01, 10.2], [1.12, 2.1, 10.9], [-1.03, 4.22, 11.51], [3.3, 1.48, 12.3], [1.12, 0.78, 13.71], [4.39, 3.56, 13.71], [3.3, 1.48, 15.19], [-1.04, 4.16, 15.96], [1.12, 2.04, 16.57], [1.11, 4.68, 17.31], [-1.12, 2.57, 18.07], [1.11, 0.47, 18.76], [1.12, 3.09, 19.53], [3.35, 0.99, 20.22], [-1.11, 3.63, 21.02], [1.11, 1.51, 21.71], [1.11, 4.14, 22.46], [3.34, 2.02, 23.17], [-1.11, 4.68, 23.96], [1.11, 2.56, 24.67], [7.8, 0.62, 2.07], [5.57, 2.65, 2.84], [5.57, 0.05, 3.54], [7.8, 2.12, 4.32], [5.57, 4.24, 5.02], [5.57, 1.61, 5.78], [3.34, 3.72, 6.49], [7.8, 1.07, 7.27], [5.57, 3.18, 7.98], [5.57, 0.56, 8.75], [3.35, 2.65, 9.43], [7.78, -0.01, 10.2], [5.57, 2.14, 10.99], [3.27, 4.22, 11.51], [7.85, 1.47, 12.3], [5.57, 1.02, 13.73], [6.76, 3.55, 13.71], [7.85, 1.48, 15.19], [3.27, 4.16, 15.96], [5.57, 2.08, 16.49], [5.57, 4.66, 17.26], [3.34, 2.57, 18.07], [5.57, 0.47, 18.73], [5.57, 3.1, 19.5], [7.79, 0.99, 20.22], [3.34, 3.63, 21.01], [5.57, 1.52, 21.7], [5.57, 4.14, 22.46], [7.8, 2.02, 23.17], [3.34, 4.68, 23.96], [5.57, 2.56, 24.66], [5.57, 5.35, 2.07], [3.34, 7.38, 2.84], [3.34, 4.78, 3.54], [5.57, 6.84, 4.32], [3.34, 8.97, 5.02], [3.35, 6.34, 5.77], [1.12, 8.44, 6.48], [5.57, 5.8, 7.28], [3.35, 7.91, 7.98], [3.35, 5.29, 8.7], [1.12, 7.4, 9.41], [5.57, 4.74, 10.24], [3.35, 6.88, 10.93], [1.12, 8.87, 11.61], [5.57, 6.32, 12.36], [3.3, 5.87, 13.74], [3.36, 8.38, 14.03], [5.57, 6.22, 15.13], [1.11, 8.81, 15.85], [3.35, 6.79, 16.58], [3.36, 9.38, 17.27], [1.12, 7.33, 18.07], [3.34, 5.21, 18.8], [3.35, 7.83, 19.51], [5.57, 5.71, 20.22], [1.12, 8.36, 21.01], [3.35, 6.25, 21.72], [3.34, 8.87, 22.46], [5.57, 6.75, 23.17], [1.12, 9.41, 23.96], [3.34, 7.28, 24.67], [10.03, 5.35, 2.07], [7.8, 7.38, 2.84], [7.8, 4.78, 3.54], [10.03, 6.84, 4.32], [7.8, 8.97, 5.02], [7.8, 6.34, 5.77], [5.57, 8.44, 6.49], [10.03, 5.8, 7.25], [7.8, 7.91, 7.97], [7.8, 5.29, 8.69], [5.57, 7.39, 9.45], [10.03, 4.76, 10.18], [7.8, 6.88, 10.93], [5.57, 8.88, 11.7], [10.03, 6.42, 12.32], [7.85, 5.87, 13.74], [7.78, 8.38, 14.03], [10.03, 6.34, 15.18], [5.57, 8.82, 15.76], [7.79, 6.79, 16.58], [7.78, 9.38, 17.27], [5.57, 7.31, 18.03], [7.8, 5.21, 18.8], [7.79, 7.83, 19.51], [10.03, 5.72, 20.24], [5.57, 8.36, 21.0], [7.8, 6.25, 21.72], [7.8, 8.87, 22.46], [10.03, 6.75, 23.18], [5.57, 9.4, 23.95], [7.8, 7.28, 24.67], [1.12, 3.63, 13.73]], "top_of_the_easiest_route_A": [[1.11, 3.7, 0.08], [1.11, 1.07, 0.3], [-1.11, 3.19, 1.47], [3.34, 0.53, 25.36], [-1.11, 3.08, 26.03], [5.57, 3.7, 0.08], [5.57, 1.07, 0.3], [3.34, 3.19, 1.47], [7.8, 0.53, 25.36], [3.34, 3.08, 26.03], [3.34, 8.43, 0.08], [3.34, 5.8, 0.3], [1.11, 7.92, 1.47], [5.57, 5.26, 25.36], [1.11, 7.8, 26.03], [7.8, 8.43, 0.08], [7.8, 5.8, 0.3], [5.57, 7.92, 1.47], [10.03, 5.26, 25.36], [5.57, 7.8, 26.03], [3.34, 0.63, 2.07], [1.12, 2.66, 2.85], [1.12, 0.06, 3.54], [3.34, 2.13, 4.33], [1.12, 4.25, 5.03], [1.12, 1.63, 5.78], [-1.11, 3.73, 6.51], [3.34, 1.1, 7.28], [1.11, 3.2, 7.99], [1.14, 0.58, 8.73], [-1.12, 2.66, 9.49], [3.34, 0.03, 10.22], [1.09, 2.14, 10.97], [-1.0, 4.39, 11.43], [3.31, 1.61, 12.36], [1.11, 1.07, 13.74], [1.34, 3.66, 14.06], [3.31, 1.48, 15.16], [-1.08, 4.13, 15.92], [1.12, 2.04, 16.58], [1.1, 4.66, 17.28], [-1.12, 2.58, 18.06], [1.12, 0.45, 18.74], [1.11, 3.08, 19.51], [3.34, 0.98, 20.22], [-1.12, 3.62, 21.0], [1.11, 1.51, 21.7], [1.12, 4.14, 22.46], [3.34, 2.02, 23.17], [-1.11, 4.68, 23.96], [1.11, 2.55, 24.66], [7.8, 0.63, 2.08], [5.57, 2.66, 2.85], [5.57, 0.06, 3.54], [7.8, 2.13, 4.32], [5.57, 4.26, 5.03], [5.57, 1.63, 5.79], [3.35, 3.73, 6.5], [7.8, 1.11, 7.25], [5.58, 3.2, 7.99], [5.55, 0.58, 8.74], [3.34, 2.69, 9.47], [7.8, -0.01, 10.05], [5.56, 2.13, 10.98], [3.3, 4.22, 11.64], [7.81, 0.89, 12.3], [5.52, 1.02, 13.76], [4.81, 3.66, 13.86], [7.82, 1.42, 15.22], [3.28, 4.12, 15.87], [5.57, 2.06, 16.53], [5.56, 4.65, 17.26], [3.34, 2.56, 18.05], [5.56, 0.46, 18.73], [5.57, 3.08, 19.5], [7.8, 0.97, 20.21], [3.34, 3.62, 21.0], [5.57, 1.51, 21.7], [5.57, 4.14, 22.45], [7.8, 2.02, 23.17], [3.34, 4.68, 23.95], [5.57, 2.55, 24.66], [5.57, 5.35, 2.07], [3.34, 7.38, 2.84], [3.34, 4.79, 3.54], [5.57, 6.86, 4.33], [3.34, 8.98, 5.02], [3.34, 6.35, 5.78], [1.12, 8.46, 6.49], [5.57, 5.81, 7.29], [3.34, 7.93, 7.99], [3.35, 5.3, 8.73], [1.12, 7.43, 9.45], [5.58, 4.77, 10.26], [3.35, 6.88, 10.96], [1.19, 8.9, 11.68], [5.57, 6.36, 12.38], [3.34, 5.82, 13.74], [3.33, 8.42, 13.98], [5.58, 6.23, 15.15], [1.12, 8.81, 15.77], [3.34, 6.78, 16.55], [3.34, 9.36, 17.26], [1.11, 7.3, 18.04], [3.34, 5.19, 18.77], [3.34, 7.81, 19.5], [5.56, 5.7, 20.21], [1.12, 8.35, 21.0], [3.34, 6.24, 21.71], [3.34, 8.86, 22.45], [5.57, 6.74, 23.17], [1.11, 9.4, 23.95], [3.34, 7.28, 24.66], [10.03, 5.35, 2.07], [7.8, 7.38, 2.84], [7.8, 4.79, 3.55], [10.03, 6.86, 4.32], [7.8, 8.98, 5.02], [7.8, 6.35, 5.76], [5.57, 8.46, 6.5], [10.03, 5.82, 7.27], [7.8, 7.92, 7.96], [7.8, 5.33, 8.7], [5.57, 7.42, 9.46], [10.05, 4.8, 10.21], [7.8, 6.96, 10.98], [5.49, 8.9, 11.7], [10.05, 6.39, 12.38], [7.84, 5.77, 13.74], [7.8, 8.28, 14.16], [10.02, 6.26, 15.14], [5.55, 8.8, 15.77], [7.79, 6.77, 16.56], [7.8, 9.36, 17.26], [5.57, 7.3, 18.04], [7.79, 5.19, 18.77], [7.79, 7.81, 19.51], [10.03, 5.7, 20.22], [5.57, 8.35, 21.0], [7.8, 6.24, 21.71], [7.8, 8.86, 22.46], [10.02, 6.74, 23.17], [5.57, 9.4, 23.95], [7.8, 7.28, 24.66], [-1.55, 3.16, 13.42]]}, "notes_on_the_results": {"doubts": ["For Na as an interstitial, or on a site beside an interstitial Mo atom, at the boundary: its highest hop along [1-10] moves 4 atoms at once, by 8.1 Å in all, in a cell only 8.9 Å wide, so its barrier may depend on that width."]}, "run_times": ["search for forms and paths on the learned potential PET-MAD, 25 runs (127 to 145 atoms): 2 to 4,152 s each on 8 vCPUs (AMD EPYC 9755).", "search for forms and paths on the learned potential PET-MAD, 3 runs (143 to 145 atoms): 27 to 8,368 s each on 16 vCPUs (AMD EPYC 9755, Intel Xeon 6975P-C).", "force constants on the learned potential PET-MAD, from which DFT's optimiser starts, 17 runs (143 to 145 atoms): 57 to 296 s each on 8 vCPUs (AMD EPYC 9755).", "r²SCAN relaxations of forms, paths and saddles in the DFT code, 25 runs (143 to 145 atoms): 12 to 184 s each on one H100.", "r²SCAN single point, with a search for lower electronic states, in the DFT code, 28 runs (127 to 145 atoms): 36 to 69 s each on one H100.", "PBEsol stresses of the perfect crystal, for its lattice, in the DFT code (1 atoms): 5 s on 16 vCPUs (AMD EPYC).", "PBEsol single point, with a search for lower electronic states, in the DFT code, 12 runs (127 to 145 atoms): 22 to 28 s each on one H100.", "RPBE stresses of the perfect crystal, for its lattice, in the DFT code (1 atoms): 4 s on 16 vCPUs (AMD EPYC).", "RPBE single point, with a search for lower electronic states, in the DFT code, 12 runs (127 to 145 atoms): 17 to 31 s each on one H100.", "r²SCAN single point, with a search for lower electronic states, in the DFT code (144 atoms): 53 s on one H200.", "PBEsol single point, with a search for lower electronic states, in the DFT code (144 atoms): 33 s on one H200.", "RPBE single point, with a search for lower electronic states, in the DFT code (144 atoms): 27 s on one H200.", "r²SCAN relaxations of forms, paths and saddles in the DFT code, 6 runs (127 to 128 atoms): 508 to 1,719 s each on 8 vCPUs (AMD EPYC 9755).", "r²SCAN single point, with a search for lower electronic states, in the DFT code (128 atoms): 265 s on 16 vCPUs (AMD EPYC).", "PBEsol single point, with a search for lower electronic states, in the DFT code (128 atoms): 143 s on 16 vCPUs (AMD EPYC).", "RPBE single point, with a search for lower electronic states, in the DFT code (128 atoms): 108 s on 16 vCPUs (AMD EPYC)."]}